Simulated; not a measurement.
{"formula": "W3MoS8", "space_group": "P-6m2", "property": "surface energy and band edges", "of": {"face": "(0 0 0 1)", "terminations": ["S, with W at 1.56 Å, S at 3.12 Å, S at 6.24 Å and Mo at 7.79 Å beneath it as cut", "S, with W at 1.56 Å, S at 3.12 Å, S at 6.25 Å, W at 7.81 Å, S at 9.37 Å, S at 12.48 Å and Mo at 14.04 Å beneath it as cut"]}, "method": {"name": "r²SCAN+rVV10 on a slab, with HSE06 for the band edges that are marked so", "program": "dft", "known_error": "In our tests on ten faces, ionisation energies were on average 0.4 eV off in HSE06 and 0.8 in r²SCAN, and up to 1.1 and 1.7 too low (MgO), and seven faces' affinities 0.3 and 0.4 eV off on average, and up to 0.9 and 1.2; the surface energy is untested."}, "notes": ["Layers, chains or molecules can stay where they began, with forces under the limit, so the outer atoms' moves are unsure.", "The cut breaks no bond between nearest neighbours.", "The slab's two sides differ, so its energy and stress are their means, and any pair of numbers is in the order of the terminations.", "The slab is bare and stoichiometric. A learned potential (PET-OMat) chose its cut, and r²SCAN+rVV10 relaxed it from the crystal's own positions, with its middle held. A reconstruction may have been missed.", "The values leave out spin–orbit coupling."], "caution": "The crystal's structure or ground state is in some doubt; see the notes after the results.", "values": {"mean_surface_energy_J_per_m2": 0.2, "cleavage_energy_meV_per_A2": 24.7, "ionisation_energy_eV": [5.31, 5.31], "electron_affinity_eV": [4.37, 4.37], "ionisation_energy_hse06_eV": [5.5, 5.5], "electron_affinity_hse06_eV": [4.19, 4.19], "mean_tensile_surface_stress_averaged_over_directions_N_per_m": 0.0, "outer_atoms_move_out_from_slab_middle_A": [{"S": 0.0}, {"S": 0.0}]}, "structure": {"cell": {"a": 3.171, "c": 24.954}, "sites": [["W", "1a", 0, 0, 0], ["W", "2h", "1/3", "2/3", 0.2503], ["Mo", "1b", 0, 0, 0.5], ["S", "2g", 0, 0, 0.1876], ["S", "2g", 0, 0, 0.3129], ["S", "2h", "1/3", "2/3", 0.0626], ["S", "2h", "1/3", "2/3", 0.4376]], "relaxed_in": "r²SCAN+rVV10", "starting_structure": "a calculated one from the Alexandria database", "slab": {"atoms": 24, "thickness_A": 49.9, "surface_cell": {"a": 3.17, "b": 3.17, "gamma": 120.0}}}, "ground_state": {"method": "r²SCAN+rVV10", "program": "dft", "energy_above_hull_meV_per_atom": 0, "magnetic_order": "none"}, "notes_on_the_results": {"notes": ["Another cut of this face gives 0.2 J/m², as the mean of its two sides.", "The remaining notes are on the crystal's structure and ground state.", "The crystal's relaxation began in space group P3m1 with 12 atoms in the primitive cell, and ended within 0.03 Å of the higher symmetry of space group P-6m2.", "At its size, the gap in r²SCAN+rVV10 is typically 20 to 40% too narrow, by our tests, and can be under half the real one."]}, "run_times": {"this_property": ["The learned potential PET-OMat, first guess at the structure, which DFT may not use (12 atoms): 8 s on 4 vCPUs (AMD EPYC).", "The learned potential PET-OMat, screening and relaxations of candidate slabs, 2 runs: 2.7 min (at most 200 atoms, 1 face) and 7.2 min (at most 128 atoms, 14 faces) on 16 vCPUs (AMD EPYC).", "r²SCAN+rVV10 single point, 3 runs (24 atoms, 81 k-points, cell with vacuum): 11 to 12 s each on 16 vCPUs (AMD EPYC), summing to 34 s.", "r²SCAN+rVV10 single point, 5 runs (12 atoms): from 7 s (36 k-points, cell with vacuum) to 13 s (162 k-points) on 4 vCPUs (AMD EPYC), summing to 45 s.", "r²SCAN+rVV10 relaxation in a fixed cell, 4 runs (49 k-points, cell with vacuum, 2 steps): from 6 s (12 atoms) to 11 s (24 atoms) on 16 vCPUs (AMD EPYC), summing to 30 s.", "r²SCAN+rVV10 single point with band energies, 2 runs (24 atoms, 81 k-points, bands at 19 k-points, cell with vacuum): 18 to 22 s each on 16 vCPUs (AMD EPYC).", "r²SCAN+rVV10 single point with band energies (12 atoms, 162 k-points, bands at 1 k-point): 14 s on 4 vCPUs (AMD EPYC).", "HSE06 single point with band energies (12 atoms, 162 k-points, bands at 1 k-point): 53 s on 16 vCPUs (AMD EPYC).", "HSE06 single point, 3 runs (12 atoms): from 30 s (36 k-points, cell with vacuum) to 70 s (162 k-points) on 16 vCPUs (AMD EPYC), summing to 2.2 min.", "Together these used 4.0 vCPU-hours.", "These runs were for 2 cuts of its faces together."]}}